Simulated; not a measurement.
{"formula": "PtSnSe", "space_group": "Pca2_1", "property": "point defect", "of": {"defect": "P on Se's site"}, "method": {"name": "r²SCAN supercell at one k-point, searched from several starting structures in PBEsol, corrected for its size, and set against HSE06's band edges", "program": "VASP 6.6.1, with our DFT code for the band edges and the permittivity, and pydefect 0.10.1 for the correction", "known_error": "Twenty-four acceptors' levels were 0.26 eV from measured ones on average, and mostly too deep; formation energies were 0.5 eV off for Schottky and Frenkel pairs, nearly all in halides, and a like calculation of neutral oxygen vacancies was 0.8 eV off."}, "notes": ["Charges from +1 to −1 were calculated, in a supercell of 48 atoms whose images lie 10.9 Å apart. There, at one mean-value k-point, away from Γ, VASP relaxed eight defect structures with PBEsol, and then, with r²SCAN, the best at each charge that the defect held. A relaxation stops, often at its first step in the second functional, once it is predicted to gain under 4 meV more in the first or 8 meV in the second, and that gain is counted. One that runs out of steps may have up to 50 meV left. The size correction (after Kumagai and Oba) uses a static permittivity of 25 to 29 by axis.", "This method can miss carriers that trap themselves on low-spin Co in its oxides, so it may miss one on Pt here, and a shallow level may in truth be deep.", "Only the nearest neighbours are listed, so longer bonds may be left out."], "caution": "The crystal's structure or ground state is in some doubt; see the notes after the results.", "values": {"host_band_gap_eV": 0.64, "stable_charges": [0, -1], "transition_levels": [{"charges": "0/-1", "above_valence_band_eV": 0.01, "below_conduction_band_eV": 0.64, "kind": "shallow acceptor"}], "formation_energy_with_fermi_level_at_valence_band_top_eV": {"0": 1.19, "-1": 1.2}, "formation_energy_with_fermi_level_in_mid_gap_eV": 0.88, "growth_for_these_energies": {"favours_the_defect": "most", "chemical_potentials_from_elements_at_0_K_eV": {"P": -0.69, "Se": -0.7}, "in_equilibrium_with": ["solid PtSn from the Materials Project", "solid PtP₂ from the Materials Project", "solid SnSe from the Materials Project"]}}, "structure": {"cell": {"a": 6.319, "b": 6.335, "c": 6.297}, "sites": [["Pt", "4a", 0.0009, 0.2457, 0], ["Sn", "4a", 0.1207, 0.6276, 0.1201], ["Se", "4a", 0.1223, 0.1286, 0.3783]], "relaxed_in": "r²SCAN", "starting_structure": "a calculated one from the Materials Cloud three-dimensional crystals database, as copied in the data set Massive Atomic Diversity"}, "ground_state": {"method": "r²SCAN", "program": "our DFT code", "energy_above_hull_meV_per_atom": 0, "magnetic_order": "none"}, "notes_on_the_results": {"notes": ["Aligned by the mean electrostatic potential, HSE06's valence-band top lies 0.18 eV below r²SCAN's, and its conduction-band bottom 0.03 eV above r²SCAN's, whose gap is 0.43 eV with the supercell's settings. These values leave out spin–orbit coupling, which hardly changes the ground state's gap. Unless it is said below, a deep level stays put while those edges move, so its depth changes by that edge's shift.", "The level (0/−1) is shallow: no deeper state of its hole was found by a search that began in PBEsol, and a hydrogen-like model with a calculated band mass of 0.34 free-electron masses binds it by under 0.01 eV.", "At a charge of −1, it has 3 Pt at 2.48 to 2.51 Å and 1 Sn at 2.56 Å, where Se had 3 Pt at 2.61 Å and 1 Sn at 2.66 Å.", "The remaining notes are on the crystal's structure and ground state.", "In r²SCAN, a gap as narrow as this crystal's is often half the real one, or less."]}, "run_times": {"this_property": ["Our DFT code, r²SCAN single point (12 atoms, 36 k-points): 12 s on 4 vCPUs (AMD EPYC).", "Our DFT code, HSE06 single point with band energies, 2 runs (12 atoms, 54 k-points): 1.8 min (bands at 1 k-point) and 2.9 min (bands at 6 k-points) on 16 vCPUs (AMD EPYC).", "Our DFT code, HSE06 single point (12 atoms, 54 k-points): 75 s on 16 vCPUs (AMD EPYC).", "Our DFT code, r²SCAN single point with band energies (12 atoms, 5×5×5 k-mesh, bands at 4 k-points): 19 s on 4 vCPUs (AMD EPYC).", "Our DFT code, r²SCAN DFPT Γ-point phonons, permittivity and Born charges with their ground state (12 atoms, 150 k-points, 576-point k-mesh for the density and further k-points of its own for the field's response): 5.6 min on 16 vCPUs (AMD EPYC).", "pydefect, finite-size charge corrections, 7 runs: 2 s each on 4 vCPUs (Intel Xeon), summing to 14 s.", "Its runs, timed or not, include those on the perfect crystal, and any on an element, but not those behind its hull of competing phases."]}}